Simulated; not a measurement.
{"formula": "Rh2AuIn2", "space_group": "P4/mbm", "property": "electric field gradients and quadrupole couplings", "method": {"name": "r²SCAN", "program": "dft", "known_error": "These runs use's own PAW data, which differ from the ground state's."}, "notes": ["The gradients are for atoms at rest. Vzz is the tensor's principal value of largest size. A coupling is the size of eQVzz/h, for the isotope's tabulated quadrupole moment Q (Stone, IAEA, INDC(NDS)-0833, 2021).", "Spin–orbit coupling is left out, which can move the gradients at and beside Au and In. In our tests it moved some heavy elements' by next to nothing, and Bi's in Bi₂Se₃ by over half."], "caution": "Some of these results are doubtful; see the notes after them.", "values": {"sites": {"Rh": {"Vzz_1e21_V_per_m2": -3.76, "asymmetry": 0.71}, "Au": {"Vzz_1e21_V_per_m2": 16.0, "asymmetry": 0.0, "Vzz_axis": "along c (towards a neighbouring Au)", "isotope": "197Au", "quadrupole_coupling_size_MHz": 212, "highest_NQR_line_MHz": 106}, "In": {"Vzz_1e21_V_per_m2": 13.4, "asymmetry": 0.64, "isotope": "115In", "quadrupole_coupling_size_MHz": 250, "highest_NQR_line_MHz": 40.3}}}, "structure": {"cell": {"a": 7.417, "c": 3.191}, "sites": [["Rh", "4g", 0.1369, 0.6369, 0], ["Au", "2a", 0, 0, 0], ["In", "4h", 0.3381, 0.8381, 0.5]], "relaxed_in": "r²SCAN", "starting_structure": "a calculated one from the Alexandria database"}, "ground_state": {"method": "r²SCAN", "program": "dft", "energy_above_hull_meV_per_atom": 95, "magnetic_order": "none"}, "notes_on_the_results": {"notes": ["By Löwdin's projections in the DFT code, Au's d orbitals hold 9.71 electrons, and dxy + dx²−y² − (dxz + dyz)/2 − dz² is −0.07, with z along the axis of Vzz. These counts move charge from anions to cations, so they compare only between sites with like neighbours, and to about 0.03 electron. A positive imbalance makes Vzz more positive, but uneven p orbitals, which aren't counted, often outweigh it.", "The gradient at Au is less sure than the known error says. Those of linear gold(I) were 11 to 38% too small, and those of square-planar gold(III) up to 1.9 mm/s off, most of all where the measured one is near zero.", "At Rh and In, a coarser mesh of k-points may change the gradient by up to a quarter, or by 0.04 × 10²¹ V/m² where it is small."]}, "run_times": {"this_property": ["r²SCAN single point with electric field gradients (10 atoms, 2,176 k-points): 2.0 min on 4 vCPUs (Intel Xeon).", "r²SCAN single point with electric field gradients on a coarser k-mesh as a check (10 atoms, 1,078 k-points): 62 s on 4 vCPUs (Intel Xeon).", "r²SCAN single point (10 atoms, 500 k-points): 32 s on 4 vCPUs (Intel Xeon).", "Together these used 14 vCPU-minutes."]}}